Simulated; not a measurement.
{"formula": "La5Ni6", "space_group": "Cmmm", "property": "relaxed structure and formation energy", "method": {"name": "r²SCAN", "program": "dft", "known_error": "On alloys and other crystals with few anions or none in our tests, it missed measured formation enthalpies by 0.05 eV per atom and volumes by 1.5% on average. Its competing phases and elements may have used any of our builds. Put on one zero, their energies agreed within 0.13 meV per atom in nine of ten, but about one magnetic run in fifty ended in another state."}, "notes": ["A learned potential took the relaxation's first steps, and DFT finished it. No distortion of lower symmetry was looked for, except any that an order of spins or orbitals brings, so the crystal may be unstable against one.", "The hull is built from a list of measured and predicted phases of these elements, in the same method. Most of those were relaxed by a learned potential and then loosely by DFT, which in a few left the potential's cell as it was.", "In our tests the cohesive energies of 22 transition metals missed by 0.4 eV per atom on average, and a compound carries its elements' errors in proportion.", "The states at the Fermi level are averaged over about 0.1 eV.", "A label such as La1 counts that element's sites, in the structure's order.", "The formation energy is relative to double hcp La and ferromagnetic fcc Ni.", "Our list of phases has no other structure of this formula, so none was compared."], "structure": {"cell": {"a": 4.201, "b": 28.977, "c": 3.935}, "sites": [["La", "2a", 0, 0, 0], ["La", "4i", 0, 0.3894, 0], ["La", "4j", 0, 0.199, 0.5], ["Ni", "4i", 0, 0.277, 0], ["Ni", "4j", 0, 0.0856, 0.5], ["Ni", "4j", 0, 0.4594, 0.5]], "relaxed_in": "r²SCAN", "before_relaxation": {"source": "a calculated one from the Alexandria database", "space_group": "Cmmm", "cell": {"a": 4.236, "b": 29.058, "c": 3.933}, "sites": [["La", "2a", 0, 0, 0], ["La", "4i", 0, 0.3888, 0], ["La", "4j", 0, 0.1986, 0.5], ["Ni", "4i", 0, 0.2775, 0], ["Ni", "4j", 0, 0.0878, 0.5], ["Ni", "4j", 0, 0.4592, 0.5]]}}, "values": {"formation_energy_eV_per_atom": -0.258, "energy_above_hull_meV_per_atom": 9, "cohesive_energy_eV_per_atom": 4.58, "band_gap_eV": 0.0, "states_at_fermi_level_per_eV_per_atom": 0.88, "unenhanced_sommerfeld_coefficient_mJ_per_K2_per_mol_of_atoms": 2.07, "density_g_per_cm3": 7.26, "volume_Å3_per_atom": 21.77, "magnetic_order": "none", "dimensions_of_bonding": 3, "is_polar": false, "nearest_neighbours_Å": {"Ni–Ni": 2.35, "La–Ni": 2.83}, "neighbours": {"La1": "12 Ni (8 at 3.11 and 4 at 3.17 Å) and 6 La (4 at 3.83 and 2 at 3.93 Å)", "La2": "7 Ni (2 at 2.83, 4 at 2.97 and 1 at 3.26 Å) and 8 La (2 at 3.83, 4 at 3.85 and 2 at 3.93 Å)", "La3": "7 Ni (4 at 2.96, 2 at 3.00 and 1 at 3.29 Å) and 8 La (2 at 3.63, 4 at 3.85 and 2 at 3.93 Å)", "Ni1": "2 Ni at 2.62 Å (107° apart) and 7 La (4 at 2.96, 2 at 3.00 and 1 at 3.26 Å)", "Ni2": "2 Ni at 2.47 Å (116° apart) and 7 La (4 at 2.97, 2 at 3.17 and 1 at 3.29 Å)", "Ni3": "3 Ni (1 at 2.35 and 2 at 2.47 Å) and 6 La (2 at 2.83 and 4 at 3.11 Å)"}, "lowest_mixture_of_other_formulas": [{"formula": "LaNi", "space_group": "Cmcm", "share_of_atoms": 0.768, "formation_energy_eV_per_atom": -0.264, "structure_is_from": "the Materials Project"}, {"formula": "La7Ni16", "space_group": "I-42m", "share_of_atoms": 0.232, "formation_energy_eV_per_atom": -0.278, "structure_is_from": "the Materials Project"}], "energy_above_that_mixture_meV_per_atom": 9}, "notes_on_the_results": {"notes": ["The relaxed crystal is itself among the listed phases, one from Alexandria.", "No lower state came from starting with parallel or opposed spins."]}, "run_times": {"relaxation_and_ground_state": ["The learned potential PET-OMat, first guess at the structure, which DFT may not use (11 atoms): 8 s on 4 vCPUs (AMD EPYC).", "r²SCAN single point, 19 runs (11 atoms): from 12 s (140 k-points, light settings) to 45 s (140 k-points, spin-polarised, light settings) on 4 vCPUs (AMD EPYC), summing to 8.8 min.", "r²SCAN single point, 4 runs (22 atoms, spin-polarised, light settings): from 29 s to 35 s (both of those: 98 k-points) on 16 vCPUs (AMD EPYC), summing to 2.1 min.", "r²SCAN relaxation (11 atoms, 168 k-points, 6 steps): 17 s on 16 vCPUs (AMD EPYC).", "r²SCAN single point with band energies (11 atoms, 192 k-points, bands at 168 k-points): 19 s on 16 vCPUs (AMD EPYC).", "Together these used 79 vCPU-minutes."]}}